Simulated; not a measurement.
{"molecule": "TaF", "what": "How tantalum monofluoride ionises, takes up an electron and breaks into ions, in the gas", "formula": "FTa", "about": "Each species is calculated as one molecule in vacuum, in its lowest form found. Molecules are chosen to fill series, and some have never been made.", "series": ["The ions of MF, in the gas", "The ions of TaX, in the gas", "The ions of TaOₙF, in the gas", "The ions of TaHₙF, in the gas", "The ions of TaFₙ, in the gas", "The ions of TaFClₙ, in the gas", "Ions by the loss of F from MF, in the gas", "Ions by the loss of X from TaX, in the gas", "Ions by the loss of F from TaOₙF, in the gas", "Ions by the loss of F from TaHₙF, in the gas", "Ions by the loss of F from TaFₙ, in the gas", "Ions by the loss of F from TaFClₙ, in the gas"], "method": {"program": "PySCF 2.15.1, with density fitting. Our own code converges most of its orbitals, by direct minimisation, moves the atoms, and does some of its sums in a faster order.", "structures": "Relaxed in ωB97X-D3(BJ) and def2-TZVP (def2-SVP on C and H past 12 atoms), with core potentials beyond Kr, and with diffuse s and p functions for an anion. Differences of its forces gave the harmonic vibrations. Hirshfeld's charges and spins rest on spherical, spin-restricted Hartree–Fock atoms in their ground configurations, with fractional fillings.", "search": "A neutral's shapes, conformers and spins were searched with the learned potential OrbMol-v2, and then with DFT. Each ion was relaxed in its likely spins, first in def2-SVP, from the neutral's structure, from forms that the potential proposed and, with up to 8 atoms, from stretched and bent ones. It's the lowest form that any start reached, even if its bonds changed. Other isomers weren't searched for, and may lie lower.", "energies": "Differences of single points on those structures, with all electrons and scalar relativity (X2C), in x2c-TZVPPall with diffuse s, p and d functions (on H, x2c-TZVPall with a diffuse s). Each electronic state is the lowest found in ωB97X-D3(BJ), and the other methods start from it. Open shells are unrestricted, and so is a singlet where that was found to lower it. The main method is ωB97M-V, whose VV10 term is added after convergence, and B2GP-PLYP is a double hybrid. Each species has the spin that is lowest in ωB97M-V, unless all three other functionals put another lower. PBE0, and r²SCAN more so, tend to spread a hole or an extra electron too widely, which makes such ions too stable. An anion counts only if it holds its electron, in ωB97M-V and at its own structure, since the energy of one that doesn't depends on the basis.", "CCSD(T)": "On BHandHLYP's determinant of the same state, in x2c-QZVPPall with diffuse s to f functions (on H, x2c-TZVPPall with diffuse s and p). The empty orbitals are cut to the natural ones with fillings over about 10⁻⁴, and MP2 adds the rest. The valence is correlated, with the outer core of groups 1 to 12 and the filled d shell of groups 13 and 14. It isn't extrapolated to a complete basis.", "shared_terms": "Every method's value includes the same spin–orbit shift, from two-component X2C with Boettger's screening, in a split-valence basis, with 30% exact and 70% non-collinear Slater exchange, whose spin part is scaled where a transition metal's spin would otherwise change. In tests that scaling itself lowered a state by up to 0.14 eV (2% of an ionisation energy), and which states had it isn't recorded. The shift can also miss much of a degenerate level's lowering, which matters most in small radicals of heavy metals. Adiabatic values and thresholds are for 0 K, with the same unscaled zero-point energies. Vertical ones have none. An affinity is positive where the anion lies below the neutral.", "neutrals_whose_search_was_refined_in_PBE0-D3(BJ)_in_dft": ["TaF"]}, "checks_against_measurements": ["On 24 measured vertical ionisation energies of transition metals' compounds (d⁰ and d¹⁰ halides and oxides, metallocenes and two carbonyls), ωB97M-V is off by a mean of 0.22 eV (2.3%), which passes the limit of 5% that was set beforehand, as do its trends. It had no case like this one, so this counts as unchecked.", "On 23 measured adiabatic ionisation energies of transition metals' compounds (small oxides, carbonyls, Cp compounds and three monofluorides), ωB97M-V is off by a mean of 0.22 eV (2.9%), which passes the limit of 5% that was set beforehand, as do its trends. It had no case like this one, so this counts as unchecked.", "On 36 measured adiabatic electron affinities of transition metals' compounds (mostly oxides and carbonyls, with only two halides), ωB97M-V is off by a mean of 0.20 eV (9.8%), which passes the limit of 12% that was set beforehand, as do its trends. It had no case like this one, so this counts as unchecked.", "On 14 measured vertical detachment energies (two thirds of them of metal halides' closed-shell anions), ωB97M-V is off by a mean of 0.13 eV (2.7%), but that is too few to judge. It gave no value for 1 more. Its mean signed error is -2.0%, and its largest is 0.22 eV. Its differences between related molecules are 17% off, and 5 of the 5 that are clearly not zero have the right sign. The other methods' mean errors are PBE0-D3(BJ) 11.1% on 14, r²SCAN-D4 15.0% on 14, B2GP-PLYP-D3(BJ) 5.4% on 14, CCSD(T) 1.2% on 14.", "On 16 measured thresholds of dissociative ionisation (of halomethanes, three hydrides and three carbonyls), ωB97M-V is off by a mean of 0.25 eV (2.1%), which passes the limit of 3% that was set beforehand, as do its trends. It had no case like this one, so this counts as unchecked.", "Vertical affinities and the other thresholds have no check of their own."], "check_of_the_search": "120 of these molecules, of up to 25 atoms, were drawn at random and calculated again from other starts, with twice the search. Of 63 main-group ones, 59 kept their ionisation energies and adiabatic affinity within 0.05 eV (about 0.5% of an ionisation energy), and in 1 a value changed by over 0.2 eV or only one search found the ion. Of 57 with a transition metal, 54 kept their ionisation energies and adiabatic affinity within 0.05 eV (about 0.5% of an ionisation energy), and in none a value changed by over 0.2 eV or only one search found the ion.", "check_in_a_second_code": "Psi4 1.11 repeated ωB97M-V's single points for 56 small molecules drawn at random, from its own first guess and with no search for the electronic state. Of 99 adiabatic ionisation energies and affinities, 88 agree within 0.02 eV (about 0.2% of an ionisation energy, or 1% of an affinity), and 9 differ by over 0.1 eV. In 8 of those Psi4's total energies are the higher, as they would be if it stopped in a higher state. The median difference is 0.3 meV. ", "doubts": ["One determinant may give only part of the spin–orbit lowering of the free Ta, so thresholds that produce it may be too high.", "One determinant may give only part of the spin–orbit lowering of the free Ta⁺, so thresholds that produce it may be too high.", "One determinant may give only part of the spin–orbit lowering of the free Ta⁻, so thresholds that produce it may be too high.", "Some of these results are doubtful; see the notes after them."], "ionisation": {"vertical_ionisation_energy": {"eV": {"ωB97M-V": 7.79, "PBE0-D3(BJ)": 7.51, "r²SCAN-D4": 7.38, "B2GP-PLYP-D3(BJ)": 7.62, "CCSD(T)": 7.75}, "agreement": "They agree on its sign, and span 0.41 eV (5% of ωB97M-V's).", "of_which_eV": {"spin–orbit": 0.18}}, "adiabatic_ionisation_energy": {"eV": {"ωB97M-V": 7.74, "PBE0-D3(BJ)": 7.45, "r²SCAN-D4": 7.33, "B2GP-PLYP-D3(BJ)": 7.58, "CCSD(T)": 7.72}, "agreement": "They agree on its sign, and span 0.41 eV (5% of ωB97M-V's).", "of_which_eV": {"zero-point": 0.01, "spin–orbit": 0.19}}, "the_ion's_relaxation_from_the_neutral's_structure_in_ωB97M-V_eV": -0.05, "the_orbital_that_is_emptied_in_ωB97M-V": {"percent_on": {"Ta 6s": 90, "beyond the free atoms' filled and partly filled shells": 6}, "rms_radius_Å": 1.9, "without_that_electron_it_is_a": "quartet"}}, "attachment": {"vertical_electron_affinity": {"eV": {"ωB97M-V": 0.47, "PBE0-D3(BJ)": 0.65, "r²SCAN-D4": 0.74, "B2GP-PLYP-D3(BJ)": 0.47, "CCSD(T)": 0.48}, "agreement": "They agree on its sign, and span 0.27 eV (57% of ωB97M-V's).", "of_which_eV": {"spin–orbit": -0.13}}, "adiabatic_electron_affinity": {"eV": {"ωB97M-V": 0.55, "PBE0-D3(BJ)": 0.7, "r²SCAN-D4": 0.79, "B2GP-PLYP-D3(BJ)": 0.55, "CCSD(T)": 0.57}, "agreement": "They agree on its sign, and span 0.24 eV (44% of ωB97M-V's).", "of_which_eV": {"zero-point": 0.01, "spin–orbit": -0.14}}, "anion's_vertical_detachment_energy": {"eV": {"ωB97M-V": 0.65, "PBE0-D3(BJ)": 0.83, "r²SCAN-D4": 0.89, "B2GP-PLYP-D3(BJ)": 0.66, "CCSD(T)": 0.68}, "agreement": "They agree on its sign, and span 0.24 eV (37% of ωB97M-V's).", "of_which_eV": {"spin–orbit": -0.21}}, "the_ion's_relaxation_from_the_neutral's_structure_in_ωB97M-V_eV": -0.08, "the_extra_electron's_orbital_in_the_relaxed_anion_in_ωB97M-V": {"percent_on": {"Ta 5d": 79, "F 2p": 4, "beyond the free atoms' filled and partly filled shells": 17}, "rms_radius_Å": 1.7, "without_that_electron_it_is_a": "triplet"}}, "breaking": {"a_threshold_is": "The least energy that an electron has to bring, for two parts at rest in their lowest forms. An ion can appear later than that, since no barrier or rate of breaking is calculated, and attachment happens only at the molecule's resonances, which aren't calculated either. A negative threshold means that the step gives out energy. To break a bond into neutrals or an ion pair, an electron usually has to excite the molecule first, which can take several eV more than the energy given. Only the breaks that are listed were calculated, and another, such as one within a ligand or the loss of H2 or HX, may need less.", "breaks": [{"parts": [{"species": "Ta", "name": "tantalum atom", "spins": {"Ta": "quartet", "Ta⁺": "quintet", "Ta⁻": "quintet"}, "in_ωB97M-V_eV": {"adiabatic ionisation energy": 7.71, "adiabatic electron affinity": -0.22}}, {"species": "F", "name": "fluorine atom", "spins": {"F": "doublet", "F⁺": "triplet", "F⁻": "singlet"}, "in_ωB97M-V_eV": {"adiabatic ionisation energy": 17.43, "adiabatic electron affinity": 3.34}}], "thresholds": [{"bond dissociation energy at 0 K": "TaF → Ta + F", "eV": {"ωB97M-V": 5.91, "PBE0-D3(BJ)": 5.88, "r²SCAN-D4": 6.02, "B2GP-PLYP-D3(BJ)": 5.87, "CCSD(T)": 6.0}, "agreement": "They agree on its sign, and span 0.15 eV (3% of ωB97M-V's).", "of_which_eV": {"zero-point": -0.04, "spin–orbit": -0.18}}, {"dissociative ionisation": "e⁻ + TaF → Ta⁺ + F + 2 e⁻", "eV": {"ωB97M-V": 13.62, "PBE0-D3(BJ)": 13.27, "r²SCAN-D4": 13.27, "B2GP-PLYP-D3(BJ)": 13.49, "CCSD(T)": 13.64}, "agreement": "They agree on its sign, and span 0.37 eV (3% of ωB97M-V's).", "of_which_eV": {"zero-point": -0.04, "spin–orbit": 0.03}, "dissociation_energy_of_TaF⁺_into_these_in_ωB97M-V_eV": 5.88}, {"dissociative ionisation": "e⁻ + TaF → Ta + F⁺ + 2 e⁻", "eV": {"ωB97M-V": 23.34, "PBE0-D3(BJ)": 23.31, "r²SCAN-D4": 23.54, "B2GP-PLYP-D3(BJ)": 23.24, "CCSD(T)": 23.33}, "agreement": "They agree on its sign, and span 0.30 eV (1% of ωB97M-V's).", "of_which_eV": {"zero-point": -0.04, "spin–orbit": -0.18}, "dissociation_energy_of_TaF⁺_into_these_in_ωB97M-V_eV": 15.6}, {"dissociative attachment": "e⁻ + TaF → Ta⁻ + F", "eV": {"ωB97M-V": 6.13, "PBE0-D3(BJ)": 5.74, "r²SCAN-D4": 5.8, "B2GP-PLYP-D3(BJ)": 6.08, "CCSD(T)": 6.02}, "agreement": "They agree on its sign, and span 0.39 eV (6% of ωB97M-V's).", "of_which_eV": {"zero-point": -0.04, "spin–orbit": 0.13}, "dissociation_energy_of_TaF⁻_into_these_in_ωB97M-V_eV": 6.68}, {"dissociative attachment": "e⁻ + TaF → Ta + F⁻", "eV": {"ωB97M-V": 2.58, "PBE0-D3(BJ)": 2.66, "r²SCAN-D4": 2.73, "B2GP-PLYP-D3(BJ)": 2.52, "CCSD(T)": 2.66}, "agreement": "They agree on its sign, and span 0.21 eV (8% of ωB97M-V's).", "of_which_eV": {"zero-point": -0.04, "spin–orbit": -0.18}, "dissociation_energy_of_TaF⁻_into_these_in_ωB97M-V_eV": 3.12}, {"ion pair": "e⁻ + TaF → Ta⁺ + F⁻ + e⁻", "eV": {"ωB97M-V": 10.29, "PBE0-D3(BJ)": 10.05, "r²SCAN-D4": 9.99, "B2GP-PLYP-D3(BJ)": 10.14, "CCSD(T)": 10.29}, "agreement": "They agree on its sign, and span 0.30 eV (3% of ωB97M-V's).", "of_which_eV": {"zero-point": -0.04, "spin–orbit": 0.03}}]}], "notes": ["In ωB97M-V the lowest dissociative ionisation here is e⁻ + TaF → Ta⁺ + F + 2 e⁻, at 13.62 eV. It's the lowest in the other methods too.", "In ωB97M-V the lowest dissociative attachment here is e⁻ + TaF → Ta + F⁻, at 2.58 eV. It's the lowest in the other methods too."]}, "structures": [{"species": "TaF", "spin": "triplet", "⟨S²⟩_in_ωB97M-V": 2.08, "spins_relaxed": ["singlet", "triplet", "quintet"], "electronic_energies_of_other_low_spins_over_this_one_eV": {"singlet": {"ωB97M-V": 0.36, "PBE0-D3(BJ)": 0.29, "r²SCAN-D4": 0.01, "B2GP-PLYP-D3(BJ)": 0.3, "note": "This is a mixture of spins (⟨S²⟩ is 1.03 in ωB97M-V), so the pure singlet's gap may differ much. It's probably about twice as large."}}, "in_ωB97X-D3(BJ)": {"parts": [{"part": "Ta", "count": 1, "Hirshfeld_charge_e": 0.19, "Hirshfeld_spin": 2.0}, {"part": "F", "count": 1, "distances_Å": {"Ta–F": 1.824}, "Hirshfeld_charge_e": -0.19, "Hirshfeld_spin": 0.0}], "zero_point_energy_eV": 0.042, "harmonic_wavenumbers_cm⁻¹": "676", "atoms_Å": "Ta 0.000 0.000 0.000; F -1.531 0.567 0.814"}}, {"species": "TaF⁺", "spin": "quartet", "⟨S²⟩_in_ωB97M-V": 3.75, "spins_relaxed": ["doublet", "quartet"], "electronic_energies_of_other_low_spins_over_this_one_eV": {"doublet": {"ωB97M-V": 0.29, "PBE0-D3(BJ)": 0.48, "r²SCAN-D4": 0.31, "B2GP-PLYP-D3(BJ)": 0.37, "note": "This is a mixture of spins (⟨S²⟩ is 1.40 in ωB97M-V), so the pure doublet's gap may differ much."}}, "starts_relaxed": {"by DFT": 8}, "in_ωB97X-D3(BJ)": {"parts": [{"part": "Ta", "count": 1, "Hirshfeld_charge_e": 1.09, "Hirshfeld_spin": 3.0}, {"part": "F", "count": 1, "distances_Å": {"Ta–F": 1.78}, "Hirshfeld_charge_e": -0.09, "Hirshfeld_spin": 0.0}], "zero_point_energy_eV": 0.05, "harmonic_wavenumbers_cm⁻¹": "799", "atoms_Å": "Ta 0.000 0.000 0.000; F -1.491 0.596 0.767"}}, {"species": "TaF⁻", "spin": "quartet", "⟨S²⟩_in_ωB97M-V": 3.79, "spins_relaxed": ["doublet", "quartet", "sextet"], "starts_relaxed": {"by DFT": 9}, "in_ωB97X-D3(BJ)": {"parts": [{"part": "Ta", "count": 1, "Hirshfeld_charge_e": -0.68, "Hirshfeld_spin": 2.96}, {"part": "F", "count": 1, "distances_Å": {"Ta–F": 1.929}, "Hirshfeld_charge_e": -0.32, "Hirshfeld_spin": 0.04}], "zero_point_energy_eV": 0.033, "harmonic_wavenumbers_cm⁻¹": "533", "atoms_Å": "Ta 0.000 0.000 0.000; F -1.575 0.650 0.904"}}], "notes_on_the_results": {"doubts": ["The spin–orbit shift, which is only rough for a transition metal's ions, is 0.21 eV for the anion's vertical detachment energy (and over 0.1 eV for the vertical electron affinity, the adiabatic electron affinity, the vertical ionisation energy, the adiabatic ionisation energy and 4 thresholds).", "In the reference determinant of CCSD(T), TaF is a mixture of spins (⟨S²⟩ is 2.16, against 2.00 for a pure triplet), which makes CCSD(T) and B2GP-PLYP-D3(BJ) less sure.", "In the reference determinant of B2GP-PLYP-D3(BJ), TaF at the anion's structure is a mixture of spins (⟨S²⟩ is 2.34, against 2.00 for a pure triplet), which makes B2GP-PLYP-D3(BJ) less sure."]}, "run_times": ["ωB97X-D3(BJ) relaxations of a neutral species, with its vibrations, and its single points in four functionals and with spin–orbit coupling, and its ions at that structure, its Hartree–Fock orbitals and its dipole in small fields, in PySCF, 3 runs (1 to 2 atoms): 14 to 427 s each on 4 vCPUs (AMD EPYC).", "CCSD(T) in a quadruple-zeta basis, in PySCF, 9 runs (1 to 2 atoms): 7 to 282 s each on 4 vCPUs (AMD EPYC).", "ωB97X-D3(BJ) relaxations of a cation, with its vibrations, and its single points in four functionals and with spin–orbit coupling, in PySCF, 3 runs (1 to 2 atoms): 10 to 190 s each on 4 vCPUs (AMD EPYC).", "ωB97X-D3(BJ) relaxations of an anion, with its vibrations, and its single points in four functionals and with spin–orbit coupling, in PySCF, 3 runs (1 to 2 atoms): 13 to 323 s each on 4 vCPUs (AMD EPYC)."]}